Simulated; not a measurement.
{"formula": "MnPt4", "space_group": "I4/m", "property": "Raman spectrum", "method": {"name": "harmonic modes at Γ, from force constants by displacements in r²SCAN", "program": "The DFT code, with our own scripts for the modes and their symmetries", "known_error": "In our tests on 8 metals, half of 23 measured Raman lines were met within 2.1%, but three were 13 to 15% off."}, "notes": ["The lines' areas aren't calculated.", "The magnetic order has less symmetry than the atoms, and the modes are averaged over its domains, so any splitting that it causes is left out.", "Scattering by magnons is left out.", "The k-points can move a metal's low modes far: in our tests a denser mesh raised one by half in one metal, and made a large imaginary one real in another.", "The values leave out spin–orbit coupling.", "The remaining notes are on the crystal's structure and ground state.", "r²SCAN can give a metal moments that are too large, or that the real one lacks, and can choose the wrong order."], "caution": "Some of these results are doubtful; see the notes after them.", "values": {"lines_allowed_by_symmetry": 5, "strongest_line_cm-1": null, "strongest_line_percent_of_area": null, "strongest_line_efficiency_1e-9_per_cm_per_sr": null, "total_efficiency_1e-9_per_cm_per_sr": null, "lines": [{"frequency_cm-1": 90, "symmetry": "Ag", "kinetic_energy_and_motion": "Pt 100%"}, {"frequency_cm-1": 96, "symmetry": "Bg", "kinetic_energy_and_motion": "Pt 100%"}, {"frequency_cm-1": 137, "symmetry": "Eg", "kinetic_energy_and_motion": "Pt 100%"}, {"frequency_cm-1": 162, "symmetry": "Ag", "kinetic_energy_and_motion": "Pt 100%"}, {"frequency_cm-1": 165, "symmetry": "Bg", "kinetic_energy_and_motion": "Pt 100%"}], "optical_modes_by_where_symmetry_allows_them": {"Raman": "2Ag + 2Bg + Eg", "infrared": "Au + 2Eu", "neither Raman nor infrared": "Bu"}}, "structure": {"cell": {"a": 6.203, "c": 3.928}, "sites": [["Mn", "2a", 0, 0, 0], ["Pt", "8h", 0.1995, 0.3953, 0]], "relaxed_in": "r²SCAN", "starting_structure": "a calculated one from the Alexandria database"}, "ground_state": {"method": "r²SCAN", "program": "dft", "energy_above_hull_meV_per_atom": 68, "magnetic_order": "antiferromagnetic"}, "notes_on_the_results": {"notes": ["In r²SCAN the crystal has no gap, so any laser would be in resonance.", "A separate calculation of its harmonic spectrum, by frozen waves, found no imaginary mode at its own wavevectors."]}, "run_times": {"this_property": ["r²SCAN finite-difference Γ-point phonons with their ground state (10 atoms, 648 k-points, spin-polarised): 45 min on 16 vCPUs (Intel Xeon)."]}}